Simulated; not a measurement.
{"formula": "CrRh2Al8", "space_group": "Immm", "property": "Bader charges", "method": {"name": "r²SCAN, with Bader's analysis of the density", "program": "our DFT code", "known_error": "In our tests on over 100 crystals, our DFT code's and VASP's mean charges of an element differed by 0.01 e in the median, and by about 0.3 e at most, in perchlorates, where our DFT code's match a calculation with all the electrons."}, "notes": ["Sites are numbered by element in the order of the structure's list, and are given only where an element's atoms differ by 0.05 e or more.", "A Bader charge is not an oxidation state: in a salt it's usually smaller, and in an alloy it also counts how the atoms share the space.", "Our own script averages the atoms' charges, and gives any maximum of the density on a bond between two like atoms of a non-metal or metalloid to those atoms.", "Electrons between the atoms, as in an electride, count as an atom's unless the density has a maximum there.", "The remaining notes are on the crystal's structure and ground state.", "r²SCAN puts the magnetic metals Cr, Fe and Co too low in energy beside many of their compounds, so one that has been made can seem unstable, most of all where that element is among its competing phases.", "r²SCAN can give a metal moments that are too large, or that the real one lacks, and can choose the wrong order."], "structure": {"cell": {"a": 4.004, "b": 7.384, "c": 10.94}, "sites": [["Cr", "2a", 0, 0, 0], ["Rh", "4i", 0, 0, 0.2991], ["Al", "4h", 0, 0.1904, 0.5], ["Al", "4j", 0.5, 0, 0.1449], ["Al", "8l", 0, 0.2767, 0.1585]], "relaxed_in": "r²SCAN", "starting_structure": "a calculated one from the Alexandria database"}, "values": {"mean_charges_e": {"Cr": -0.94, "Rh": -4.19, "Al": 1.17}, "charges_of_unlike_sites_e": {"Al1": 0.99, "Al2": 1.04, "Al3": 1.31}, "mean_basin_volumes_Å3": {"Cr": 17.7, "Rh": 32.5, "Al": 9.9}}, "ground_state": {"method": "r²SCAN", "program": "our DFT code", "energy_above_hull_meV_per_atom": 37, "magnetic_order": "antiferromagnetic"}, "run_times": {"this_property": ["Our DFT code, r²SCAN single point with Bader charges (22 atoms, 270 k-points, spin-polarised): 85 s on 16 vCPUs (AMD EPYC)."]}}